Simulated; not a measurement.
{"material": "amorphous Sc₀.₆Mg₀.₄O₁.₃ on 4H-SiC", "family": "amorphous insulators on GaN and silicon carbide", "design": {"channel": "4H-SiC", "host": "Sc", "guest": "Mg", "share": 0.4, "nitrogen": 0}, "what": "one periodic stack of amorphous Sc₀.₆Mg₀.₄O₁.₃ and 4H-SiC(0001), with two interfaces", "formula": "Mg19Sc28C120H24O73Si120", "method": "Quenched from the melt with the learned potential PET-MAD, and partly relaxed in r²SCAN with the channel's inner planes held. The barriers use this stack's line-up, HSE06 edges for the channel, and dielectric-dependent PBE0 edges for the vibrating glass. The channel is two mirrored halves, whose backs are capped with hydrogen and face each other across a gap.", "check_against_measurements": {"summary": "Barriers for holes were compared with 18 photoemission values from three groups, mostly of simple oxides on GaN. A change of insulator within one group's values was 0.63 eV off, against 1.03 eV for predicting no change, but among the metal oxides alone it was hardly better than predicting no change. Barriers for electrons failed the same check (1.6 eV off, no better than no change), and oxynitrides, the interface's own dipole and the other properties are unchecked.", "properties": {"barrier for holes": {"bar": "missed, with an error in a change of 0.63 eV, where 0.5 was allowed and predicting no change gives 1.03", "least_change_taken_as_resolved": "0.65 eV"}}, "failed": {"barrier for electrons": "an error in a change of 1.63 eV, against a bar of 0.50 and 1.60 for predicting no change"}}, "known_limit": "Against 12 measured cases on GaN and SiC, ten of this method's conduction edges were within about 0.8 eV, as often high as low. MgO's was about 3 eV too low, and that of an oxide of Al and Ti 1.5 eV too high. So a change in the barrier for electrons between insulators was no better than predicting none.", "caveats": ["By our own rule, a cell is partly crystallised if its cations' strongest Bragg peak is over half a perfect crystal's. Glassy ones have 0.15 to 0.4 of it, and some lie between.", "The hybrid's gaps of these glasses can miss those of real films by about 2 eV either way. Silica's is 9.9 eV against a measured 8.9 (Afanas'ev and Stesmans, 2000), and MgO's barriers on GaN are 2.3 eV for holes and 0.1 for electrons, against a measured 1.2 and 2.8 (Supardan and colleagues, 2019)."], "quench_ps": 14.1, "partly_crystallised": false, "strongest_bragg_peak_of_the_cations": 0.347, "barriers_ev": {"electrons": 0.136, "holes": 2.782}, "r2scan_gap_at_one_k_point_ev": 2.35, "largest_force_left_ev_angstrom": 0.084, "structure_from_learned_potential": {"lattice_angstrom": [[9.228, 5.328, 0.0], [-9.228, 5.328, 0.0], [0.0, 0.0, 45.146]], "sites_fractional": [["Si", 0.0, 0.5045, 0.6075], ["Si", 0.1686, 0.8351, 0.6082], ["Si", 0.0005, 0.0042, 0.6072], ["Si", 0.1673, 0.3366, 0.6072], ["Si", 0.3346, 0.6711, 0.6077], ["Si", 0.333, 0.17, 0.6071], ["Si", 0.4994, 0.502, 0.607], ["Si", 0.6665, 0.8374, 0.6061], ["Si", 0.5004, 0.0034, 0.6071], ["Si", 0.6673, 0.3379, 0.6072], ["Si", 0.8338, 0.6669, 0.6073], ["Si", 0.8333, 0.1691, 0.607], ["C", 0.1678, 0.669, 0.5934], ["C", 0.3337, 0.0032, 0.5935], ["C", 0.1673, 0.1699, 0.5931], ["C", 0.3335, 0.5034, 0.5935], ["C", 0.4997, 0.8365, 0.593], ["C", 0.4998, 0.3358, 0.5931], ["C", 0.6667, 0.6693, 0.5933], ["C", 0.8336, 0.0026, 0.5928], ["C", 0.6668, 0.1698, 0.5933], ["C", 0.8339, 0.5017, 0.5927], ["C", 0.0013, 0.8361, 0.5942], ["C", 0.0004, 0.3363, 0.5936], ["Si", 0.1668, 0.6669, 0.5515], ["Si", 0.3333, 0.0004, 0.5515], ["Si", 0.1668, 0.1672, 0.5513], ["Si", 0.3331, 0.5005, 0.5514], ["Si", 0.4996, 0.8336, 0.5512], ["Si", 0.5, 0.3336, 0.5513], ["Si", 0.6666, 0.6669, 0.5514], ["Si", 0.8334, 0.0002, 0.5512], ["Si", 0.6666, 0.1671, 0.5514], ["Si", 0.8336, 0.5002, 0.5512], ["Si", 0.0004, 0.8338, 0.5518], ["Si", 0.9998, 0.3337, 0.5515], ["C", 0.1667, 0.5, 0.5374], ["C", 0.3333, 0.8333, 0.5374], ["C", 0.1667, 1.0, 0.5374], ["C", 0.3333, 0.3333, 0.5374], ["C", 0.5, 0.6667, 0.5374], ["C", 0.5, 0.1667, 0.5374], ["C", 0.6667, 0.5, 0.5374], ["C", 0.8333, 0.8333, 0.5374], ["C", 0.6667, 1.0, 0.5374], ["C", 0.8333, 0.3333, 0.5374], ["C", 0.0, 0.6667, 0.5374], ["C", 0.0, 0.1667, 0.5374], ["Si", 0.1667, 0.5, 0.4955], ["Si", 0.3333, 0.8333, 0.4955], ["Si", 0.1667, 1.0, 0.4955], ["Si", 0.3333, 0.3333, 0.4955], ["Si", 0.5, 0.6667, 0.4955], ["Si", 0.5, 0.1667, 0.4955], ["Si", 0.6667, 0.5, 0.4955], ["Si", 0.8333, 0.8333, 0.4955], ["Si", 0.6667, 1.0, 0.4955], ["Si", 0.8333, 0.3333, 0.4955], ["Si", 0.0, 0.6667, 0.4955], ["Si", 0.0, 0.1667, 0.4955], ["C", 0.1667, 0.6667, 0.4815], ["C", 0.3333, 0.0, 0.4815], ["C", 0.1667, 0.1667, 0.4815], ["C", 0.3333, 0.5, 0.4815], ["C", 0.5, 0.8333, 0.4815], ["C", 0.5, 0.3333, 0.4815], ["C", 0.6667, 0.6667, 0.4815], ["C", 0.8333, 0.0, 0.4815], ["C", 0.6667, 0.1667, 0.4815], ["C", 0.8333, 0.5, 0.4815], ["C", 0.0, 0.8333, 0.4815], ["C", 0.0, 0.3333, 0.4815], ["Si", 0.1667, 0.6667, 0.4397], ["Si", 0.3333, 0.0, 0.4397], ["Si", 0.1667, 0.1667, 0.4397], ["Si", 0.3333, 0.5, 0.4397], ["Si", 0.5, 0.8333, 0.4397], ["Si", 0.5, 0.3333, 0.4397], ["Si", 0.6667, 0.6667, 0.4397], ["Si", 0.8333, 0.0, 0.4397], ["Si", 0.6667, 0.1667, 0.4397], ["Si", 0.8333, 0.5, 0.4397], ["Si", 0.0, 0.8333, 0.4397], ["Si", 0.0, 0.3333, 0.4397], ["C", 1.0, 0.5, 0.4259], ["C", 0.1667, 0.8333, 0.4259], ["C", 0.0, 0.0, 0.4259], ["C", 0.1667, 0.3333, 0.4259], ["C", 0.3333, 0.6667, 0.4259], ["C", 0.3333, 0.1667, 0.4259], ["C", 0.5, 0.5, 0.4259], ["C", 0.6667, 0.8333, 0.4259], ["C", 0.5, 1.0, 0.4259], ["C", 0.6667, 0.3333, 0.4259], ["C", 0.8333, 0.6667, 0.4259], ["C", 0.8333, 0.1667, 0.4259], ["Si", 1.0, 0.5, 0.3839], ["Si", 0.1667, 0.8333, 0.3839], ["Si", 0.0, 0.0, 0.3839], ["Si", 0.1667, 0.3333, 0.3839], ["Si", 0.3333, 0.6667, 0.3839], ["Si", 0.3333, 0.1667, 0.3839], ["Si", 0.5, 0.5, 0.3839], ["Si", 0.6667, 0.8333, 0.3839], ["Si", 0.5, 1.0, 0.3839], ["Si", 0.6667, 0.3333, 0.3839], ["Si", 0.8333, 0.6667, 0.3839], ["Si", 0.8333, 0.1667, 0.3839], ["C", 0.1667, 0.6667, 0.37], ["C", 0.3333, 0.0, 0.37], ["C", 0.1667, 0.1667, 0.37], ["C", 0.3333, 0.5, 0.37], ["C", 0.5, 0.8333, 0.37], ["C", 0.5, 0.3333, 0.37], ["C", 0.6667, 0.6667, 0.37], ["C", 0.8333, 0.0, 0.37], ["C", 0.6667, 0.1667, 0.37], ["C", 0.8333, 0.5, 0.37], ["C", 0.0, 0.8333, 0.37], ["C", 0.0, 0.3333, 0.37], ["H", 0.1667, 0.6667, 0.3463], ["H", 0.3333, 0.0, 0.3463], ["H", 0.1667, 0.1667, 0.3463], ["H", 0.3333, 0.5, 0.3463], ["H", 0.5, 0.8333, 0.3463], ["H", 0.5, 0.3333, 0.3463], ["H", 0.6667, 0.6667, 0.3463], ["H", 0.8333, 0.0, 0.3463], ["H", 0.6667, 0.1667, 0.3463], ["H", 0.8333, 0.5, 0.3463], ["H", 0.0, 0.8333, 0.3463], ["H", 0.0, 0.3333, 0.3463], ["Si", 0.0007, 0.5011, 0.0001], ["Si", 0.1696, 0.8371, 0.999], ["Si", 0.0056, 0.0047, 0.0005], ["Si", 0.1702, 0.3373, 0.0001], ["Si", 0.3335, 0.6685, 0.999], ["Si", 0.3378, 0.1698, 0.9996], ["Si", 0.501, 0.5065, 0.9994], ["Si", 0.6689, 0.8358, 0.9978], ["Si", 0.5014, 0.0021, 0.0004], ["Si", 0.6677, 0.3344, 0.9998], ["Si", 0.8337, 0.6669, 1.0], ["Si", 0.8357, 0.1679, 0.0008], ["C", 0.1674, 0.6691, 0.0133], ["C", 0.3347, 0.0028, 0.0139], ["C", 0.172, 0.1714, 0.0138], ["C", 0.3345, 0.5035, 0.0139], ["C", 0.5012, 0.8344, 0.0128], ["C", 0.5022, 0.3375, 0.0131], ["C", 0.6679, 0.6694, 0.0136], ["C", 0.8356, 0.0014, 0.0138], ["C", 0.6684, 0.1687, 0.0142], ["C", 0.8338, 0.5001, 0.0138], ["C", 0.002, 0.8347, 0.0136], ["C", 0.0027, 0.3355, 0.0141], ["Si", 0.167, 0.6674, 0.0554], ["Si", 0.3332, 0.0004, 0.0557], ["Si", 0.1676, 0.1675, 0.0557], ["Si", 0.3338, 0.5009, 0.0557], ["Si", 0.5003, 0.8332, 0.0551], ["Si", 0.5003, 0.3341, 0.0554], ["Si", 0.6669, 0.6674, 0.0554], ["Si", 0.8332, 0.9997, 0.0555], ["Si", 0.6669, 0.1671, 0.0559], ["Si", 0.8332, 0.4998, 0.0557], ["Si", 0.0003, 0.8333, 0.0555], ["Si", 0.0008, 0.3339, 0.0559], ["C", 0.1667, 0.5, 0.0696], ["C", 0.3333, 0.8333, 0.0696], ["C", 0.1667, 1.0, 0.0696], ["C", 0.3333, 0.3333, 0.0696], ["C", 0.5, 0.6667, 0.0696], ["C", 0.5, 0.1667, 0.0696], ["C", 0.6667, 0.5, 0.0696], ["C", 0.8333, 0.8333, 0.0696], ["C", 0.6667, 1.0, 0.0696], ["C", 0.8333, 0.3333, 0.0696], ["C", 0.0, 0.6667, 0.0696], ["C", 0.0, 0.1667, 0.0696], ["Si", 0.1667, 0.5, 0.1115], ["Si", 0.3333, 0.8333, 0.1115], ["Si", 0.1667, 1.0, 0.1115], ["Si", 0.3333, 0.3333, 0.1115], ["Si", 0.5, 0.6667, 0.1115], ["Si", 0.5, 0.1667, 0.1115], ["Si", 0.6667, 0.5, 0.1115], ["Si", 0.8333, 0.8333, 0.1115], ["Si", 0.6667, 1.0, 0.1115], ["Si", 0.8333, 0.3333, 0.1115], ["Si", 0.0, 0.6667, 0.1115], ["Si", 0.0, 0.1667, 0.1115], ["C", 0.1667, 0.6667, 0.1255], ["C", 0.3333, 0.0, 0.1255], ["C", 0.1667, 0.1667, 0.1255], ["C", 0.3333, 0.5, 0.1255], ["C", 0.5, 0.8333, 0.1255], ["C", 0.5, 0.3333, 0.1255], ["C", 0.6667, 0.6667, 0.1255], ["C", 0.8333, 0.0, 0.1255], ["C", 0.6667, 0.1667, 0.1255], ["C", 0.8333, 0.5, 0.1255], ["C", 0.0, 0.8333, 0.1255], ["C", 0.0, 0.3333, 0.1255], ["Si", 0.1667, 0.6667, 0.1673], ["Si", 0.3333, 0.0, 0.1673], ["Si", 0.1667, 0.1667, 0.1673], ["Si", 0.3333, 0.5, 0.1673], ["Si", 0.5, 0.8333, 0.1673], ["Si", 0.5, 0.3333, 0.1673], ["Si", 0.6667, 0.6667, 0.1673], ["Si", 0.8333, 0.0, 0.1673], ["Si", 0.6667, 0.1667, 0.1673], ["Si", 0.8333, 0.5, 0.1673], ["Si", 0.0, 0.8333, 0.1673], ["Si", 0.0, 0.3333, 0.1673], ["C", 1.0, 0.5, 0.1811], ["C", 0.1667, 0.8333, 0.1811], ["C", 0.0, 0.0, 0.1811], ["C", 0.1667, 0.3333, 0.1811], ["C", 0.3333, 0.6667, 0.1811], ["C", 0.3333, 0.1667, 0.1811], ["C", 0.5, 0.5, 0.1811], ["C", 0.6667, 0.8333, 0.1811], ["C", 0.5, 1.0, 0.1811], ["C", 0.6667, 0.3333, 0.1811], ["C", 0.8333, 0.6667, 0.1811], ["C", 0.8333, 0.1667, 0.1811], ["Si", 1.0, 0.5, 0.2231], ["Si", 0.1667, 0.8333, 0.2231], ["Si", 0.0, 0.0, 0.2231], ["Si", 0.1667, 0.3333, 0.2231], ["Si", 0.3333, 0.6667, 0.2231], ["Si", 0.3333, 0.1667, 0.2231], ["Si", 0.5, 0.5, 0.2231], ["Si", 0.6667, 0.8333, 0.2231], ["Si", 0.5, 1.0, 0.2231], ["Si", 0.6667, 0.3333, 0.2231], ["Si", 0.8333, 0.6667, 0.2231], ["Si", 0.8333, 0.1667, 0.2231], ["C", 0.1667, 0.6667, 0.2371], ["C", 0.3333, 0.0, 0.2371], ["C", 0.1667, 0.1667, 0.2371], ["C", 0.3333, 0.5, 0.2371], ["C", 0.5, 0.8333, 0.2371], ["C", 0.5, 0.3333, 0.2371], ["C", 0.6667, 0.6667, 0.2371], ["C", 0.8333, 0.0, 0.2371], ["C", 0.6667, 0.1667, 0.2371], ["C", 0.8333, 0.5, 0.2371], ["C", 0.0, 0.8333, 0.2371], ["C", 0.0, 0.3333, 0.2371], ["H", 0.1667, 0.6667, 0.2608], ["H", 0.3333, 0.0, 0.2608], ["H", 0.1667, 0.1667, 0.2608], ["H", 0.3333, 0.5, 0.2608], ["H", 0.5, 0.8333, 0.2608], ["H", 0.5, 0.3333, 0.2608], ["H", 0.6667, 0.6667, 0.2608], ["H", 0.8333, 0.0, 0.2608], ["H", 0.6667, 0.1667, 0.2608], ["H", 0.8333, 0.5, 0.2608], ["H", 0.0, 0.8333, 0.2608], ["H", 0.0, 0.3333, 0.2608], ["O", 0.8235, 0.6525, 0.6429], ["O", 0.2856, 0.2856, 0.7749], ["O", 0.2133, 0.0459, 0.9093], ["O", 0.732, 0.1813, 0.7524], ["O", 0.9848, 0.1711, 0.6939], ["O", 0.4351, 0.8905, 0.7605], ["O", 0.7169, 0.9347, 0.7983], ["O", 0.8369, 0.1763, 0.9646], ["O", 0.6448, 0.6046, 0.8553], ["Sc", 0.2873, 0.218, 0.8778], ["Mg", 0.1651, 0.6682, 0.9399], ["O", 0.0004, 0.0205, 0.6433], ["Sc", 0.0584, 0.928, 0.8275], ["O", 0.8718, 0.8273, 0.9046], ["O", 0.6578, 0.5107, 0.6952], ["Mg", 0.5039, 0.3573, 0.9417], ["O", 0.3444, 0.1725, 0.9624], ["Mg", 0.1342, 0.2375, 0.8077], ["Sc", 0.3316, 0.5098, 0.6743], ["O", 0.5044, 0.0143, 0.9643], ["O", 0.357, 0.8667, 0.6978], ["O", 0.3399, 0.3435, 0.9135], ["Mg", 0.8525, 0.8437, 0.948], ["Sc", 0.0054, 0.4795, 0.813], ["Mg", 0.2403, 0.063, 0.7742], ["O", 0.8392, 0.4759, 0.7914], ["O", 0.8308, 0.1681, 0.6433], ["O", 0.2745, 0.991, 0.8153], ["O", 0.9971, 0.4979, 0.9636], ["Sc", 0.5142, 0.0457, 0.7269], ["O", 0.8402, 0.3366, 0.9111], ["Mg", 0.8603, 0.8821, 0.7807], ["O", 0.1619, 0.5658, 0.8502], ["Sc", 0.0795, 0.8368, 0.8971], ["Sc", 0.5022, 0.8426, 0.6739], ["O", 0.843, 0.7699, 0.8174], ["O", 0.1709, 0.3372, 0.9631], ["O", 0.1693, 0.5092, 0.691], ["Sc", 0.3193, 0.0028, 0.6719], ["O", 0.1464, 0.8916, 0.7502], ["O", 0.6587, 0.4661, 0.9112], ["O", 0.337, 0.3368, 0.6949], ["Mg", 0.8018, 0.1457, 0.7913], ["O", 0.0713, 0.0675, 0.8576], ["O", 0.1528, 0.4948, 0.9134], ["Sc", 0.7616, 0.5421, 0.8267], ["O", 0.4607, 0.185, 0.7535], ["O", 0.5316, 0.5135, 0.7555], ["O", 0.4883, 0.5062, 0.963], ["Mg", 0.0036, 0.3508, 0.6681], ["O", 0.4973, 0.5006, 0.6434], ["Mg", 0.83, 0.5065, 0.9394], ["O", 0.4989, 0.1673, 0.6928], ["O", 0.3229, 0.6579, 0.9626], ["Sc", 0.5178, 0.914, 0.7993], ["O", 0.3425, 0.6783, 0.6444], ["Sc", 0.3476, 0.559, 0.8545], ["Sc", 0.8393, 0.5167, 0.6763], ["Mg", 0.6708, 0.6702, 0.6631], ["O", 0.1652, 0.0158, 0.6945], ["O", 0.1828, 0.8344, 0.6441], ["O", 0.6805, 0.837, 0.9621], ["O", 0.8557, 0.4548, 0.8508], ["Sc", 0.3514, 0.999, 0.935], ["Sc", 0.9947, 0.3199, 0.9369], ["Sc", 0.1568, 0.1714, 0.6736], ["O", 0.9966, 0.6406, 0.913], ["O", 0.8327, 0.7757, 0.7468], ["O", 0.8334, 0.3362, 0.6906], ["O", 0.8344, 0.665, 0.9638], ["Mg", 0.5049, 0.3401, 0.6695], ["O", 0.0175, 0.0091, 0.9645], ["Mg", 0.6686, 0.1813, 0.6668], ["Sc", 0.9073, 0.0178, 0.886], ["Sc", 0.8342, 0.9937, 0.6715], ["O", 0.5021, 0.0045, 0.6437], ["O", 0.6646, 0.3321, 0.9628], ["O", 0.556, 0.0834, 0.9072], ["Sc", 0.4954, 0.8868, 0.8885], ["O", 0.5673, 0.3743, 0.8092], ["Mg", 0.6762, 0.163, 0.9429], ["O", 0.6648, 0.8404, 0.6429], ["Mg", 0.1595, 0.6727, 0.6729], ["O", 0.9894, 0.294, 0.8038], ["Mg", 0.8418, 0.2003, 0.7169], ["O", 0.4654, 0.2251, 0.8667], ["O", 0.0052, 0.6725, 0.6984], ["Mg", 0.1691, 0.1648, 0.9398], ["O", 0.0493, 0.0384, 0.793], ["Sc", 0.0041, 0.8389, 0.7169], ["O", 0.2912, 0.8297, 0.9064], ["O", 0.6634, 0.3394, 0.6435], ["Mg", 0.224, 0.7694, 0.7568], ["Mg", 0.6533, 0.296, 0.8878], ["O", 0.1671, 0.6728, 0.7958], ["O", 0.2933, 0.365, 0.8378], ["Sc", 0.4435, 0.4572, 0.7973], ["Sc", 0.232, 0.7803, 0.8335], ["O", 0.6675, 0.0217, 0.6961], ["Sc", 0.6577, 0.6408, 0.8971], ["O", 0.6136, 0.1339, 0.8062], ["O", 0.44, 0.8581, 0.8447], ["O", 0.9999, 0.511, 0.6438], ["Sc", 0.6616, 0.6631, 0.7229], ["O", 0.5142, 0.6781, 0.6934], ["O", 0.4616, 0.6534, 0.8954], ["O", 0.0113, 0.1691, 0.9136], ["O", 0.1867, 0.8425, 0.9624], ["O", 0.7004, 0.9117, 0.871], ["Sc", 0.0029, 0.504, 0.8846], ["Sc", 0.6734, 0.7888, 0.8344], ["Sc", 0.6582, 0.2998, 0.7757], ["O", 0.8133, 0.822, 0.692], ["O", 0.1691, 0.3398, 0.6439], ["O", 0.0693, 0.7799, 0.8552], ["Sc", 0.4048, 0.3262, 0.7359], ["Mg", 0.4673, 0.1658, 0.8271], ["O", 0.4723, 0.6499, 0.8168], ["Sc", 0.3379, 0.5182, 0.9331], ["O", 0.3301, 0.173, 0.6439]]}, "structure_after_r2scan": {"lattice_angstrom": [[9.228, 5.328, 0.0], [-9.228, 5.328, 0.0], [0.0, 0.0, 45.146]], "sites_fractional": [["Si", 0.9983, 0.5023, 0.6073], ["Si", 0.1669, 0.8335, 0.608], ["Si", 0.9986, 0.002, 0.6073], ["Si", 0.1655, 0.3348, 0.6072], ["Si", 0.3326, 0.6687, 0.6075], ["Si", 0.3311, 0.1678, 0.607], ["Si", 0.4976, 0.5004, 0.6068], ["Si", 0.6652, 0.8355, 0.606], ["Si", 0.4988, 0.0022, 0.6072], ["Si", 0.6655, 0.3355, 0.6071], ["Si", 0.8324, 0.6653, 0.607], ["Si", 0.8316, 0.1673, 0.6072], ["C", 0.1661, 0.6675, 0.5935], ["C", 0.3322, 0.0016, 0.5936], ["C", 0.1656, 0.1682, 0.5933], ["C", 0.3318, 0.5016, 0.5935], ["C", 0.4983, 0.8352, 0.5933], ["C", 0.4983, 0.3341, 0.5933], ["C", 0.6654, 0.6679, 0.5933], ["C", 0.8322, 0.0012, 0.593], ["C", 0.6654, 0.1681, 0.5934], ["C", 0.8323, 0.4999, 0.5928], ["C", 1.0, 0.8347, 0.5942], ["C", 0.9989, 0.3346, 0.5937], ["Si", 0.1665, 0.6667, 0.5515], ["Si", 0.3331, 0.0002, 0.5515], ["Si", 0.1665, 0.1669, 0.5514], ["Si", 0.3328, 0.5003, 0.5514], ["Si", 0.4994, 0.8336, 0.5513], ["Si", 0.4996, 0.3333, 0.5514], ["Si", 0.6664, 0.6668, 0.5513], ["Si", 0.8332, 0.0002, 0.5512], ["Si", 0.6664, 0.1669, 0.5514], ["Si", 0.8331, 0.4997, 0.5513], ["Si", 0.0002, 0.8336, 0.5518], ["Si", 0.9997, 0.3335, 0.5516], ["C", 0.1667, 0.5, 0.5374], ["C", 0.3333, 0.8333, 0.5374], ["C", 0.1667, 1.0, 0.5374], ["C", 0.3333, 0.3333, 0.5374], ["C", 0.5, 0.6667, 0.5374], ["C", 0.5, 0.1667, 0.5374], ["C", 0.6667, 0.5, 0.5374], ["C", 0.8333, 0.8333, 0.5374], ["C", 0.6667, 1.0, 0.5374], ["C", 0.8333, 0.3333, 0.5374], ["C", 0.0, 0.6667, 0.5374], ["C", 0.0, 0.1667, 0.5374], ["Si", 0.1667, 0.5, 0.4955], ["Si", 0.3333, 0.8333, 0.4955], ["Si", 0.1667, 1.0, 0.4955], ["Si", 0.3333, 0.3333, 0.4955], ["Si", 0.5, 0.6667, 0.4955], ["Si", 0.5, 0.1667, 0.4955], ["Si", 0.6667, 0.5, 0.4955], ["Si", 0.8333, 0.8333, 0.4955], ["Si", 0.6667, 1.0, 0.4955], ["Si", 0.8333, 0.3333, 0.4955], ["Si", 0.0, 0.6667, 0.4955], ["Si", 0.0, 0.1667, 0.4955], ["C", 0.1667, 0.6667, 0.4815], ["C", 0.3333, 0.0, 0.4815], ["C", 0.1667, 0.1667, 0.4815], ["C", 0.3333, 0.5, 0.4815], ["C", 0.5, 0.8333, 0.4815], ["C", 0.5, 0.3333, 0.4815], ["C", 0.6667, 0.6667, 0.4815], ["C", 0.8333, 0.0, 0.4815], ["C", 0.6667, 0.1667, 0.4815], ["C", 0.8333, 0.5, 0.4815], ["C", 0.0, 0.8333, 0.4815], ["C", 0.0, 0.3333, 0.4815], ["Si", 0.1667, 0.6667, 0.4397], ["Si", 0.3333, 0.0, 0.4397], ["Si", 0.1667, 0.1667, 0.4397], ["Si", 0.3333, 0.5, 0.4397], ["Si", 0.5, 0.8333, 0.4397], ["Si", 0.5, 0.3333, 0.4397], ["Si", 0.6667, 0.6667, 0.4397], ["Si", 0.8333, 0.0, 0.4397], ["Si", 0.6667, 0.1667, 0.4397], ["Si", 0.8333, 0.5, 0.4397], ["Si", 0.0, 0.8333, 0.4397], ["Si", 0.0, 0.3333, 0.4397], ["C", 1.0, 0.5, 0.4259], ["C", 0.1667, 0.8333, 0.4259], ["C", 0.0, 0.0, 0.4259], ["C", 0.1667, 0.3333, 0.4259], ["C", 0.3333, 0.6667, 0.4259], ["C", 0.3333, 0.1667, 0.4259], ["C", 0.5, 0.5, 0.4259], ["C", 0.6667, 0.8333, 0.4259], ["C", 0.5, 1.0, 0.4259], ["C", 0.6667, 0.3333, 0.4259], ["C", 0.8333, 0.6667, 0.4259], ["C", 0.8333, 0.1667, 0.4259], ["Si", 1.0, 0.5, 0.3839], ["Si", 0.1667, 0.8333, 0.3839], ["Si", 0.0, 0.0, 0.3839], ["Si", 0.1667, 0.3333, 0.3839], ["Si", 0.3333, 0.6667, 0.3839], ["Si", 0.3333, 0.1667, 0.3839], ["Si", 0.5, 0.5, 0.3839], ["Si", 0.6667, 0.8333, 0.3839], ["Si", 0.5, 1.0, 0.3839], ["Si", 0.6667, 0.3333, 0.3839], ["Si", 0.8333, 0.6667, 0.3839], ["Si", 0.8333, 0.1667, 0.3839], ["C", 0.1667, 0.6667, 0.37], ["C", 0.3333, 0.0, 0.37], ["C", 0.1667, 0.1667, 0.37], ["C", 0.3333, 0.5, 0.37], ["C", 0.5, 0.8333, 0.37], ["C", 0.5, 0.3333, 0.37], ["C", 0.6667, 0.6667, 0.37], ["C", 0.8333, 0.0, 0.37], ["C", 0.6667, 0.1667, 0.37], ["C", 0.8333, 0.5, 0.37], ["C", 0.0, 0.8333, 0.37], ["C", 0.0, 0.3333, 0.37], ["H", 0.1667, 0.6667, 0.3463], ["H", 0.3333, 0.0, 0.3463], ["H", 0.1667, 0.1667, 0.3463], ["H", 0.3333, 0.5, 0.3463], ["H", 0.5, 0.8333, 0.3463], ["H", 0.5, 0.3333, 0.3463], ["H", 0.6667, 0.6667, 0.3463], ["H", 0.8333, 0.0, 0.3463], ["H", 0.6667, 0.1667, 0.3463], ["H", 0.8333, 0.5, 0.3463], ["H", 0.0, 0.8333, 0.3463], ["H", 0.0, 0.3333, 0.3463], ["Si", 0.9995, 0.4964, 0.0002], ["Si", 0.1686, 0.832, 0.9991], ["Si", 0.0038, 0.0002, 0.0005], ["Si", 0.1688, 0.3323, 0.0001], ["Si", 0.3326, 0.6641, 0.999], ["Si", 0.3363, 0.1648, 0.9996], ["Si", 0.5001, 0.5019, 0.9993], ["Si", 0.6676, 0.832, 0.998], ["Si", 0.5003, 0.9979, 0.0006], ["Si", 0.6664, 0.3298, 0.0001], ["Si", 0.8324, 0.6619, 0.0002], ["Si", 0.8343, 0.1635, 0.001], ["C", 0.1665, 0.6648, 0.0133], ["C", 0.3335, 0.9985, 0.0139], ["C", 0.1706, 0.167, 0.0136], ["C", 0.3336, 0.4994, 0.0137], ["C", 0.5, 0.8307, 0.0128], ["C", 0.501, 0.3336, 0.013], ["C", 0.6668, 0.6654, 0.0135], ["C", 0.8346, 0.9978, 0.0138], ["C", 0.6673, 0.1647, 0.0142], ["C", 0.833, 0.4961, 0.0139], ["C", 0.001, 0.8308, 0.0134], ["C", 0.0019, 0.3315, 0.0139], ["Si", 0.1666, 0.6665, 0.0554], ["Si", 0.3329, 0.9996, 0.0557], ["Si", 0.1675, 0.1668, 0.0557], ["Si", 0.3334, 0.5001, 0.0556], ["Si", 0.5, 0.8325, 0.0552], ["Si", 0.5001, 0.3335, 0.0554], ["Si", 0.6664, 0.6665, 0.0553], ["Si", 0.8331, 0.9991, 0.0555], ["Si", 0.6667, 0.1663, 0.0559], ["Si", 0.8331, 0.4992, 0.0557], ["Si", 0.0002, 0.8327, 0.0554], ["Si", 0.0005, 0.3331, 0.0558], ["C", 0.1667, 0.5, 0.0696], ["C", 0.3333, 0.8333, 0.0696], ["C", 0.1667, 1.0, 0.0696], ["C", 0.3333, 0.3333, 0.0696], ["C", 0.5, 0.6667, 0.0696], ["C", 0.5, 0.1667, 0.0696], ["C", 0.6667, 0.5, 0.0696], ["C", 0.8333, 0.8333, 0.0696], ["C", 0.6667, 1.0, 0.0696], ["C", 0.8333, 0.3333, 0.0696], ["C", 0.0, 0.6667, 0.0696], ["C", 0.0, 0.1667, 0.0696], ["Si", 0.1667, 0.5, 0.1115], ["Si", 0.3333, 0.8333, 0.1115], ["Si", 0.1667, 1.0, 0.1115], ["Si", 0.3333, 0.3333, 0.1115], ["Si", 0.5, 0.6667, 0.1115], ["Si", 0.5, 0.1667, 0.1115], ["Si", 0.6667, 0.5, 0.1115], ["Si", 0.8333, 0.8333, 0.1115], ["Si", 0.6667, 1.0, 0.1115], ["Si", 0.8333, 0.3333, 0.1115], ["Si", 0.0, 0.6667, 0.1115], ["Si", 0.0, 0.1667, 0.1115], ["C", 0.1667, 0.6667, 0.1255], ["C", 0.3333, 0.0, 0.1255], ["C", 0.1667, 0.1667, 0.1255], ["C", 0.3333, 0.5, 0.1255], ["C", 0.5, 0.8333, 0.1255], ["C", 0.5, 0.3333, 0.1255], ["C", 0.6667, 0.6667, 0.1255], ["C", 0.8333, 0.0, 0.1255], ["C", 0.6667, 0.1667, 0.1255], ["C", 0.8333, 0.5, 0.1255], ["C", 0.0, 0.8333, 0.1255], ["C", 0.0, 0.3333, 0.1255], ["Si", 0.1667, 0.6667, 0.1673], ["Si", 0.3333, 0.0, 0.1673], ["Si", 0.1667, 0.1667, 0.1673], ["Si", 0.3333, 0.5, 0.1673], ["Si", 0.5, 0.8333, 0.1673], ["Si", 0.5, 0.3333, 0.1673], ["Si", 0.6667, 0.6667, 0.1673], ["Si", 0.8333, 0.0, 0.1673], ["Si", 0.6667, 0.1667, 0.1673], ["Si", 0.8333, 0.5, 0.1673], ["Si", 0.0, 0.8333, 0.1673], ["Si", 0.0, 0.3333, 0.1673], ["C", 1.0, 0.5, 0.1811], ["C", 0.1667, 0.8333, 0.1811], ["C", 0.0, 0.0, 0.1811], ["C", 0.1667, 0.3333, 0.1811], ["C", 0.3333, 0.6667, 0.1811], ["C", 0.3333, 0.1667, 0.1811], ["C", 0.5, 0.5, 0.1811], ["C", 0.6667, 0.8333, 0.1811], ["C", 0.5, 1.0, 0.1811], ["C", 0.6667, 0.3333, 0.1811], ["C", 0.8333, 0.6667, 0.1811], ["C", 0.8333, 0.1667, 0.1811], ["Si", 1.0, 0.5, 0.2231], ["Si", 0.1667, 0.8333, 0.2231], ["Si", 0.0, 0.0, 0.2231], ["Si", 0.1667, 0.3333, 0.2231], ["Si", 0.3333, 0.6667, 0.2231], ["Si", 0.3333, 0.1667, 0.2231], ["Si", 0.5, 0.5, 0.2231], ["Si", 0.6667, 0.8333, 0.2231], ["Si", 0.5, 1.0, 0.2231], ["Si", 0.6667, 0.3333, 0.2231], ["Si", 0.8333, 0.6667, 0.2231], ["Si", 0.8333, 0.1667, 0.2231], ["C", 0.1667, 0.6667, 0.2371], ["C", 0.3333, 0.0, 0.2371], ["C", 0.1667, 0.1667, 0.2371], ["C", 0.3333, 0.5, 0.2371], ["C", 0.5, 0.8333, 0.2371], ["C", 0.5, 0.3333, 0.2371], ["C", 0.6667, 0.6667, 0.2371], ["C", 0.8333, 0.0, 0.2371], ["C", 0.6667, 0.1667, 0.2371], ["C", 0.8333, 0.5, 0.2371], ["C", 0.0, 0.8333, 0.2371], ["C", 0.0, 0.3333, 0.2371], ["H", 0.1667, 0.6667, 0.2608], ["H", 0.3333, 0.0, 0.2608], ["H", 0.1667, 0.1667, 0.2608], ["H", 0.3333, 0.5, 0.2608], ["H", 0.5, 0.8333, 0.2608], ["H", 0.5, 0.3333, 0.2608], ["H", 0.6667, 0.6667, 0.2608], ["H", 0.8333, 0.0, 0.2608], ["H", 0.6667, 0.1667, 0.2608], ["H", 0.8333, 0.5, 0.2608], ["H", 0.0, 0.8333, 0.2608], ["H", 0.0, 0.3333, 0.2608], ["O", 0.8218, 0.651, 0.6426], ["O", 0.273, 0.2559, 0.7733], ["O", 0.2109, 0.0313, 0.9106], ["O", 0.7215, 0.1602, 0.7529], ["O", 0.9806, 0.1671, 0.6943], ["O", 0.4213, 0.8651, 0.7602], ["O", 0.7021, 0.9082, 0.7982], ["O", 0.8347, 0.1688, 0.9647], ["O", 0.6377, 0.5832, 0.8568], ["Sc", 0.2806, 0.1956, 0.8783], ["Mg", 0.1603, 0.6575, 0.9399], ["O", 0.9973, 0.0168, 0.6435], ["Sc", 0.0464, 0.8934, 0.8276], ["O", 0.8637, 0.8112, 0.9057], ["O", 0.6574, 0.5083, 0.6932], ["Mg", 0.5006, 0.3465, 0.9419], ["O", 0.3422, 0.1644, 0.9624], ["Mg", 0.124, 0.214, 0.8062], ["Sc", 0.328, 0.5054, 0.6745], ["O", 0.5029, 0.008, 0.9645], ["O", 0.3533, 0.8623, 0.697], ["O", 0.3361, 0.3329, 0.9124], ["Mg", 0.8489, 0.8344, 0.9488], ["Sc", 0.9925, 0.4522, 0.8141], ["Mg", 0.2305, 0.0388, 0.7753], ["O", 0.8271, 0.4499, 0.7928], ["O", 0.8279, 0.1654, 0.6436], ["O", 0.2658, 0.9624, 0.816], ["O", 0.995, 0.4897, 0.9636], ["Sc", 0.5029, 0.025, 0.7275], ["O", 0.8379, 0.3267, 0.9117], ["Mg", 0.8483, 0.857, 0.7814], ["O", 0.1531, 0.5362, 0.8503], ["Sc", 0.0721, 0.8271, 0.896], ["Sc", 0.4984, 0.8374, 0.6729], ["O", 0.8278, 0.7408, 0.8175], ["O", 0.1693, 0.3293, 0.9629], ["O", 0.1666, 0.5066, 0.6913], ["Sc", 0.315, 0.0003, 0.672], ["O", 0.1339, 0.8708, 0.7508], ["O", 0.6554, 0.4512, 0.9114], ["O", 0.3337, 0.3323, 0.6943], ["Mg", 0.7902, 0.1207, 0.7915], ["O", 0.0625, 0.0165, 0.8612], ["O", 0.1485, 0.4849, 0.9134], ["Sc", 0.7469, 0.5149, 0.828], ["O", 0.4477, 0.1515, 0.7557], ["O", 0.5241, 0.4729, 0.7529], ["O", 0.4869, 0.4986, 0.9626], ["Mg", 0.9997, 0.3466, 0.6684], ["O", 0.4948, 0.4994, 0.6433], ["Mg", 0.8276, 0.4967, 0.9402], ["O", 0.4887, 0.1685, 0.696], ["O", 0.3205, 0.6504, 0.9625], ["Sc", 0.5065, 0.8962, 0.7992], ["O", 0.3388, 0.6745, 0.6444], ["Sc", 0.3358, 0.5217, 0.8554], ["Sc", 0.8373, 0.5125, 0.675], ["Mg", 0.67, 0.6679, 0.663], ["O", 0.165, 0.0169, 0.6963], ["O", 0.1809, 0.8336, 0.6441], ["O", 0.6782, 0.8321, 0.9623], ["O", 0.8392, 0.4249, 0.8522], ["Sc", 0.3482, 0.9842, 0.9352], ["Sc", 0.9923, 0.3083, 0.937], ["Sc", 0.152, 0.1672, 0.6734], ["O", 0.9922, 0.6325, 0.9132], ["O", 0.8211, 0.7545, 0.7467], ["O", 0.8289, 0.332, 0.6913], ["O", 0.8317, 0.6564, 0.964], ["Mg", 0.5017, 0.3388, 0.6683], ["O", 0.0136, 0.0022, 0.9645], ["Mg", 0.6648, 0.178, 0.6674], ["Sc", 0.8993, 0.9984, 0.8864], ["Sc", 0.8305, 0.99, 0.6716], ["O", 0.4994, 0.0045, 0.6442], ["O", 0.6625, 0.3246, 0.9631], ["O", 0.5561, 0.0663, 0.9068], ["Sc", 0.4901, 0.8689, 0.8881], ["O", 0.5536, 0.3491, 0.8094], ["Mg", 0.6738, 0.1549, 0.9429], ["O", 0.6627, 0.8374, 0.643], ["Mg", 0.1574, 0.6696, 0.6723], ["O", 0.9772, 0.268, 0.804], ["Mg", 0.8353, 0.1939, 0.7173], ["O", 0.4611, 0.2062, 0.8672], ["O", 0.0017, 0.6691, 0.6973], ["Mg", 0.167, 0.1546, 0.9399], ["O", 0.0373, 0.0121, 0.7946], ["Sc", 0.9962, 0.8301, 0.7168], ["O", 0.2875, 0.8164, 0.9054], ["O", 0.6603, 0.3346, 0.6436], ["Mg", 0.2084, 0.7467, 0.758], ["Mg", 0.6543, 0.2838, 0.8872], ["O", 0.1539, 0.6457, 0.7964], ["O", 0.2732, 0.3255, 0.8389], ["Sc", 0.4329, 0.4288, 0.7941], ["Sc", 0.2239, 0.7496, 0.8345], ["O", 0.6612, 0.0171, 0.6959], ["Sc", 0.652, 0.6248, 0.8983], ["O", 0.6049, 0.113, 0.8069], ["O", 0.4355, 0.8344, 0.8436], ["O", 0.9974, 0.5066, 0.6438], ["Sc", 0.6498, 0.6445, 0.7226], ["O", 0.5107, 0.674, 0.6935], ["O", 0.4569, 0.6385, 0.8952], ["O", 0.0095, 0.1585, 0.9123], ["O", 0.1851, 0.8334, 0.9625], ["O", 0.6955, 0.8932, 0.8703], ["Sc", 0.998, 0.4942, 0.8851], ["Sc", 0.6574, 0.7614, 0.8348], ["Sc", 0.6469, 0.2776, 0.7762], ["O", 0.8098, 0.8192, 0.6927], ["O", 0.1659, 0.3369, 0.6441], ["O", 0.0562, 0.7426, 0.8552], ["Sc", 0.3955, 0.2844, 0.7327], ["Mg", 0.4568, 0.1417, 0.828], ["O", 0.458, 0.6102, 0.8174], ["Sc", 0.3344, 0.5083, 0.9336], ["O", 0.3277, 0.1692, 0.6441]]}, "definitions": "The barrier for holes is the channel's valence edge less the insulator's, and that for electrons is the insulator's conduction edge less the channel's. By our own rule, the glass's valence edge passes over one filled level for every 20 anions, which in oxides usually puts it 0.2 to 0.7 eV under the highest, and with nitrogen can put it further. Its conduction edge passes over up to as many empty levels that are spread over fewer than ten atoms.", "run_times": ["r²SCAN and HSE06 on the channel's crystal (8 atoms): 8 s on 16 vCPUs (Intel Xeon).", "melt, quench and vibrations of the glass with PET-MAD, 6 runs (115 atoms): 2,374 to 2,617 s each on 4 vCPUs (AMD EPYC).", "r²SCAN relaxation of the glass in the DFT code, 6 runs (115 atoms): 91 to 563 s each on 16 vCPUs (AMD EPYC, Intel Xeon).", "levels of the glass in the DFT code, once with HSE06 and twice with dielectric-dependent PBE0, 6 runs (115 atoms): 310 to 725 s each on 16 vCPUs (AMD EPYC, Intel Xeon).", "melt and quench of the insulator on the channel with PET-MAD, 10 runs (288 atoms): 724 to 2,003 s each on 16 vCPUs (AMD EPYC, Intel Xeon).", "r²SCAN relaxation of the stack in the DFT code, 10 runs (384 atoms): 183 to 628 s each on 16 vCPUs (AMD EPYC, Intel Xeon)."]}